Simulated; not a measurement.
{"formula": "RbSn2Br5", "space_group": "I4/mcm", "property": "Seebeck coefficient against doping and temperature", "of": {"carriers": "electrons"}, "method": {"name": "Boltzmann equation at a constant relaxation time, on r²SCAN's bands with spin–orbit coupling and without rVV10", "program": "The DFT code and BoltzTraP2 26.3.1", "known_error": "In our only tests with gaps over 1 eV in r²SCAN, on three oxides and TiCoSb, whose gaps reach 2.2 eV, it fell short of all 14 measured coefficients, typically by a third."}, "notes": ["BoltzTraP2 interpolated the bands from 145 k-points that symmetry leaves distinct, and misses further points near the edges by about 2 meV.", "Each mass is that of one parabolic band with as many electrons and the same conductivity or Seebeck coefficient.", "While one sign of carrier conducts, the coefficient depends on how the relaxation time changes with energy, and not on its length. The second set of values has scattering in proportion to the density of states, which in doped crystals missed measurements by more, nearly always falling short, and sometimes had the wrong sign.", "Doping only moves the Fermi level in the static crystal's bands, which is crude at 10²¹ per cm³. Phonon drag and polarons are left out, and whether the crystal can be so doped or so heated isn't calculated.", "The remaining notes are on the crystal's structure and ground state.", "The gap of a halide in r²SCAN+rVV10 is typically 25 to 35% too narrow, by our tests."], "caution": "Some of these results are doubtful; see the notes after them.", "structure": {"cell": {"a": 8.355, "c": 14.604}, "sites": [["Rb", "4a", 0, 0, 0.25], ["Sn", "8h", 0.1777, 0.6777, 0], ["Br", "4c", 0, 0, 0], ["Br", "16l", 0.1605, 0.6605, 0.364]], "relaxed_in": "r²SCAN+rVV10", "starting_structure": "a calculated one from the Materials Project"}, "values": {"net_doping_per_cm3": [1e+18, 1e+19, 1e+20, 1e+21], "seebeck_coefficient_microvolt_per_K": {"300 K": [-486, -288, -100, -42], "600 K": [-553, -355, -163, -71], "900 K": [-606, -408, -217, -96]}, "seebeck_coefficient_with_scattering_by_density_of_states_microvolt_per_K": {"300 K": [-459, -265, -85, 28], "600 K": [-524, -326, -131, 9], "900 K": [-560, -362, -165, -18]}, "seebeck_coefficient_by_axis_microvolt_per_K": {"a": {"300 K": [-486, -288, -100, -42], "600 K": [-553, -355, -163, -71], "900 K": [-606, -408, -217, -96]}, "c": {"300 K": [-414, -217, -55, -93], "600 K": [-522, -327, -174, -162], "900 K": [-664, -469, -307, -200]}}, "conductivity_over_relaxation_time_1e18_per_ohm_m_s": {"300 K": [0.064, 0.64, 5.9, 32], "600 K": [0.057, 0.56, 5.3, 32], "900 K": [0.049, 0.49, 4.6, 31]}, "conductivity_over_relaxation_time_by_axis_1e18_per_ohm_m_s": {"a": {"300 K": [0.096, 0.95, 8.9, 49], "600 K": [0.085, 0.84, 7.9, 48], "900 K": [0.074, 0.73, 6.9, 46]}, "c": {"300 K": [0.00041, 0.0037, 0.018, 0.22], "600 K": [0.00023, 0.0022, 0.017, 0.26], "900 K": [0.00021, 0.0021, 0.02, 0.31]}}, "fermi_level_above_the_conduction_band_bottom_eV": {"300 K": [-0.09, -0.02, 0.07, 0.35], "600 K": [-0.22, -0.1, 0.04, 0.32], "900 K": [-0.38, -0.2, 0.0, 0.3]}, "conductivity_mass_in_electron_masses": {"300 K": [0.44, 0.44, 0.48, 0.87], "600 K": [0.5, 0.5, 0.53, 0.88], "900 K": [0.57, 0.58, 0.61, 0.91]}, "seebeck_mass_in_electron_masses": {"300 K": [0.94, 0.93, 0.78, 1.4], "600 K": [0.79, 0.79, 0.74, 1.2], "900 K": [0.8, 0.8, 0.8, 1.1]}, "highest_power_factor_over_relaxation_time_1e10_W_per_m_K2_s": {"300 K": 7.3, "600 K": 16, "900 K": 29}, "doping_at_that_power_factor_per_cm3": {"300 K": 4e+19, "600 K": 1e+21, "900 K": 1e+21}, "seebeck_coefficient_at_that_power_factor_microvolt_per_K": {"300 K": -169, "600 K": -71, "900 K": -96}, "with_a_coefficient_of_at_least_100_microvolt_per_K": {"highest_power_factor_over_relaxation_time_1e10_W_per_m_K2_s": {"600 K": 14, "900 K": 28}, "doping_at_that_power_factor_per_cm3": {"600 K": 9e+19, "900 K": 9e+20}, "seebeck_coefficient_at_that_power_factor_microvolt_per_K": {"600 K": -169, "900 K": -101}}, "gap_of_these_bands_eV": 2.5}, "ground_state": {"method": "r²SCAN+rVV10", "program": "dft", "energy_above_hull_meV_per_atom": 0, "magnetic_order": "none"}, "notes_on_the_results": {"notes": ["The bands have a gap of 2.50 eV, against a gap of 2.56 eV without spin–orbit coupling.", "Within 0.3 eV of their bottom, the conduction bands have minima at the zone-boundary point k = (0, 0, 1) (one valley). Here k is in the reciprocal axes of the conventional cell. Valleys with a barrier of under 15 meV between them count as one.", "The values without an axis are for grains of all orientations side by side. It can conduct under 5% as well along c as it does at best, so the coefficient there is of little use.", "The highest power factor is sought among the dopings of 10¹⁷ to 10²¹ per cm³ that give the coefficient the carriers' own sign, and leave the Fermi level within 0.5 eV of the gap. At 600 and 900 K it is still rising at one of those limits. At 600 and 900 K its coefficient is under 100 μV/K in size, so the carriers' own conduction of heat would leave a poor thermoelectric."]}, "run_times": {"this_property": ["r²SCAN single point, 2 runs (16 atoms): 10 s (16 k-points) and 15 s (75 k-points) on 4 vCPUs (AMD EPYC).", "r²SCAN single point with band energies (16 atoms, 16 k-points, bands at 38 k-points): 8 s on 16 vCPUs (AMD EPYC).", "r²SCAN single point with band energies, 4 runs (16 atoms, 16 k-points): from 12 s to 17 s (both of those: bands at 15 k-points) on 4 vCPUs (AMD EPYC), summing to 58 s.", "r²SCAN+SOC single point with band energies, 3 runs (16 atoms, 16 k-points): from 20 s (bands at 12 k-points) to 91 s (bands at 84 k-points) on 16 vCPUs (Intel Xeon), summing to 3.1 min.", "BoltzTraP2, band interpolation and Boltzmann transport (16 atoms, 12 bands, 145 irreducible k-points): 4 s on 4 vCPUs (AMD EPYC).", "BoltzTraP2, band interpolation and search for valleys (16 atoms, 12 bands, 145 irreducible k-points): 2 s on 4 vCPUs (AMD EPYC).", "Together these used 57 vCPU-minutes."]}}